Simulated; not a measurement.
{"formula": "Na3PdGa3O8", "space_group": "R-3m", "property": "relaxed structure and formation energy", "method": {"name": "r²SCAN", "program": "dft", "known_error": "On oxides and halides in our tests, it missed measured formation enthalpies by 0.07 eV per atom and volumes by 1% on average. Its competing phases and elements may have used any of our builds. Put on one zero, their energies agreed within 0.13 meV per atom in nine of ten, but about one magnetic run in fifty ended in another state."}, "notes": ["A learned potential took the relaxation's first steps, and DFT finished it. No distortion of lower symmetry was looked for, except any that an order of spins or orbitals brings, so the crystal may be unstable against one.", "The hull is built from a list of measured and predicted phases of these elements, in the same method. Most of those were relaxed by a learned potential and then loosely by DFT, which in a few left the potential's cell as it was.", "In our tests the cohesive energies of 22 transition metals missed by 0.4 eV per atom on average, and a compound carries its elements' errors in proportion.", "A label such as O1 counts that element's sites, in the structure's order.", "The formation energy is relative to bcc Na, fcc Pd (ferromagnetic in r²SCAN, unlike the real metal; the moments lower that metal by about 10 meV per Pd atom), α-Ga and O₂ molecules.", "Our list of phases has no other structure of this formula, so none was compared.", "In our tests on compounds of Rh, Ir, Pd, Pt or Au with oxygen or a halogen, the gap in r²SCAN was typically 30 to 50% narrower than HSE06's, which may itself be too wide."], "values": {"formation_energy_eV_per_atom": -1.774, "energy_above_hull_meV_per_atom": 0, "cohesive_energy_eV_per_atom": 4.35, "band_gap_eV": 2.28, "gap_is_direct": false, "least_direct_gap_eV": 2.67, "density_g_per_cm3": 5.16, "volume_Å3_per_atom": 11.0, "magnetic_order": "none", "dimensions_of_bonding": 3, "is_polar": false, "nearest_neighbours_Å": {"Ga–O": 2.01, "Pd–O": 2.01, "Na–O": 2.37}, "neighbours": {"Na": "6 O (2 at 2.37 and 4 at 2.38 Å) [NaO₆ octahedron, angles 77 to 103°]", "Pd": "6 O at 2.01 Å [PdO₆ octahedron, angles 84 to 96°]", "Ga": "6 O (4 at 2.01 and 2 at 2.02 Å) [GaO₆ octahedron, angles 84 to 96°]", "O1": "3 Ga at 2.02 Å and 3 Na at 2.37 Å", "O2": "1 Pd at 2.01 Å, 2 Ga at 2.01 Å and 2 Na at 2.38 Å"}, "shortest_distances_of_other_pairs_Å": {"Na–Na": 2.98, "Pd–Ga": 2.98, "Ga–Ga": 2.98, "Na–Pd": 3.19, "Na–Ga": 3.19}, "lowest_mixture_of_other_formulas": [{"formula": "NaGaO2", "space_group": "Pna2_1", "share_of_atoms": 0.533, "formation_energy_eV_per_atom": -2.06, "structure_is_from": "the Materials Project"}, {"formula": "NaPdGaO4", "space_group": "Imma", "share_of_atoms": 0.467, "formation_energy_eV_per_atom": -1.401, "structure_is_by_analogy": true}], "energy_above_that_mixture_meV_per_atom": -22}, "structure": {"cell": {"a": 5.958, "c": 16.108}, "sites": [["Na", "9d", 0.5, 0, 0.5], ["Pd", "3a", 0, 0, 0], ["Ga", "9e", 0.5, 0, 0], ["O", "6c", 0, 0, 0.2678], ["O", "18h", 0.1666, 0.8334, 0.0642]], "relaxed_in": "r²SCAN", "before_relaxation": {"source": "a calculated one from the Alexandria database", "space_group": "R-3m", "cell": {"a": 6.053, "c": 16.396}, "sites": [["Na", "9d", 0.5, 0, 0.5], ["Pd", "3a", 0, 0, 0], ["Ga", "9e", 0.5, 0, 0], ["O", "6c", 0, 0, 0.2677], ["O", "18h", 0.1666, 0.8334, 0.064]]}}, "notes_on_the_results": {"notes": ["Through its 6 O, Na shares edges with 4 Na, 2 Pd and 4 Ga, and corners with 6 Ga. Through its 6 O, Pd shares edges with 6 Na and 6 Ga. Through its 6 O, Ga shares edges with 4 Na, 2 Pd and 4 Ga, and corners with 6 Na.", "The relaxed crystal is itself among the listed phases, one from Alexandria.", "No moments survive from a start with parallel spins.", "The band gap is indirect, from Γ to the zone-boundary point k = (0, 0.5, 1). The least direct gap lies at the zone-boundary point k = (0, 0.5, 1). Here k is in the reciprocal axes of the conventional cell."]}, "run_times": {"relaxation_and_ground_state": ["The learned potential PET-MAD, first guess at the structure, which DFT may not use (15 atoms): 12 s on 4 vCPUs (AMD EPYC).", "r²SCAN single point, 2 runs (15 atoms): 18 s (4×4×4 k-mesh, spin-polarised) and 19 s (245 k-points) on 4 vCPUs (Intel Xeon).", "r²SCAN relaxation (15 atoms, 4×4×4 k-mesh, 6 steps): 20 s on 4 vCPUs (Intel Xeon).", "r²SCAN single point with band energies, 3 runs (15 atoms, 4×4×4 k-mesh): from 12 s (bands at 11 k-points) to 18 s (bands at 61 k-points) on 4 vCPUs (Intel Xeon), summing to 43 s.", "Together these used 7.5 vCPU-minutes."]}}